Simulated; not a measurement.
{"formula": "Co2VTe3", "space_group": "P2_1/m", "property": "band gap", "method": {"name": "HSE06, without phonons or spin–orbit coupling", "program": "dft", "known_error": "In our tests HSE06 left no gap in two magnets that are measured to have one of about 1 eV or more."}, "notes": ["The calculation keeps the crystal's symmetry, so it could miss a gap that needs orbitals or charges to order, or atoms to pair.", "The remaining notes are on the crystal's structure and ground state.", "r²SCAN+rVV10 can give a metal moments that are too large, or that the real one lacks, and can choose the wrong order.", "r²SCAN puts the magnetic metals Cr, Fe and Co too low in energy beside many of their compounds, so this crystal's energy above the hull may be too high."], "caution": "Some of these results are doubtful; see the notes after them.", "values": {"band_gap_eV": 0.0}, "structure": {"cell": {"a": 7.507, "b": 3.736, "c": 10.211, "beta": 109.07}, "sites": [["Co", "2e", 0.0294, 0.25, 0.4309], ["Co", "2e", 0.5836, 0.25, 0.0764], ["V", "2e", 0.1971, 0.25, 0.6963], ["Te", "2e", 0.5694, 0.25, 0.8236], ["Te", "2e", 0.7271, 0.25, 0.4966], ["Te", "2e", 0.9418, 0.25, 0.1697]], "relaxed_in": "r²SCAN+rVV10", "starting_structure": "a calculated one from the Alexandria database"}, "ground_state": {"method": "r²SCAN+rVV10", "program": "dft", "energy_above_hull_meV_per_atom": 86, "band_gap_eV": 0.0, "band_gap_with_spin_orbit_eV": 0.0, "magnetic_order": "antiferromagnetic", "kind_of_order_is_decided_in_this_method": false}, "notes_on_the_results": {"notes": ["HSE06's state is the lower of two that were found with the d or f orbitals filled differently, by 9 meV per atom.", "The remaining notes are on the crystal's structure and ground state.", "The magnetic order is undecided, since the lowest states are too close to rank with confidence."]}, "run_times": {"this_property": ["HSE06 single point with band energies, 2 runs (24 atoms, 30 k-points, bands at 12 k-points, spin-polarised): 4.8 to 5.1 min each on 32 vCPUs (AMD EPYC).", "PBEsol+U single point, 3 runs (24 atoms, 6 k-points, spin-polarised): 16 to 36 s each on 4 vCPUs, summing to 76 s.", "PBEsol+U search for the lowest filling of the orbitals (24 atoms, 6 k-points, spin-polarised, light settings): 18 min on 4 vCPUs (AMD EPYC).", "PBEsol+U single point (24 atoms, 6 k-points, spin-polarised): 78 s on 4 vCPUs (AMD EPYC).", "Together these used 6.7 vCPU-hours."]}}